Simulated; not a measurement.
{"formula": "Ru2NbAl", "space_group": "P4/mmm", "property": "optical response and colour of a metal", "method": {"name": "r²SCAN", "program": "dft", "known_error": "In our tests on 21 metals, its reflectance near 633 nm missed the measured one by 4 percentage points in the median, but by 19 to 28 in copper, TiN and AuAl₂, and in an earlier test by 38 in VN."}, "notes": ["The spectrum is that of independent particles, without local fields or spin–orbit coupling. The free electrons' damping isn't calculated, but taken as 0.1 eV. The transitions between bands are smeared by 0.1 eV, and their lifetimes, which would smooth peaks and dips, are left out.", "A reflectance is a flat surface's at normal incidence, and the colour is that of its mirror reflection in daylight. They and ε are means over polarisations. The film is free-standing and has that mean ε, and the sunlight is AM1.5G. The sphere is far smaller than the wavelength, and a value for a range is a mean over photon energy.", "The lowest plasmon is taken as the first energy at which ε₁ rises through zero with an ε₂ under 2, or under 5 if that zero is sharp. The strongest peak of energy loss can lie far higher. Over 8 eV ε₁ often grazes zero, so the plasmon can be many eV wide, and another zero could have counted. Its energy hasn't been tested against measurement."], "values": {"unscreened_plasma_energy_of_free_electrons_eV": 2.83, "least_unscreened_plasma_energy_over_polarisations_eV": 2.35, "polarisation_of_plasmon_and_onset": "along c", "lowest_plasmon_eV": 16.62, "interband_onset_eV": 0.35, "reflectance_percent": {"450 nm": 58, "550 nm": 57, "633 nm": 53, "650 nm": 53}, "permittivity_at_633_nm": {"ε1": 28, "ε2": 24}, "interband_ε2": {"0.5 eV": 7.9, "0.75 eV": 25, "1 eV": 18, "1.25 eV": 19, "1.5 eV": 20, "2 eV": 25, "3 eV": 30, "5 eV": 12}, "colour_CIELAB": {"L*": 80, "a*": -3, "b*": -1, "C*": 3}, "sunlight_absorbed_by_an_opaque_piece_percent": 45, "daylight_through_a_10_nm_film_percent": 12, "width_of_hyperbolic_range_eV": 0.0, "absorption_of_a_small_sphere_in_water_um2_per_um3": {"400 to 700 nm": 6.0, "700 to 1350 nm": 2.6}, "mean_interband_ε2_from_800_to_2500_nm": 20}, "structure": {"cell": {"a": 4.307, "c": 3.134}, "sites": [["Ru", "2e", 0, 0.5, 0.5], ["Nb", "1a", 0, 0, 0], ["Al", "1c", 0.5, 0.5, 0]], "relaxed_in": "r²SCAN", "starting_structure": "a calculated one from the Open Quantum Materials Database"}, "ground_state": {"method": "r²SCAN", "program": "dft", "energy_above_hull_meV_per_atom": 77, "magnetic_order": "none"}, "notes_on_the_results": {"notes": ["The free electrons' plasma energy is 2.83 eV (2.4 across c and 3.6 along c). The plasmon is given for light polarised along c, where the crystal conducts best. That polarisation's ε₁ first rises through zero at 0.41 eV, but with an ε₂ of 22 that is too damped to count as a plasmon. The lowest zero that is sharp, or has little loss, is the plasmon at 16.62 eV.", "Up to 8 eV, the mean ε₂ of the transitions between bands has local peaks of 25 at 0.8 eV and 38 at 2.5 eV. For light polarised along c, the ε₂ of the transitions between bands first reaches 1 at 0.35 eV. A clear window, in which it stays under 1 just above the plasmon, is looked for only where the plasmon lies under 5 eV.", "At 633 nm, depending on the polarisation, it reflects 55% across c and 50% along c, a contrast of 5 points.", "The absorption of a small sphere of it in water has no strong, clear peak between 0.5 and 5 eV, but rises to 44 μm² per μm³ by 5 eV. The sphere's plasmon needs ε₁ near −3.5 and a small ε₂.", "From 3.31 eV to 3.75 eV, ε₁ is negative for one polarisation and positive for another, and that is the widest of several such stretches. But to count as hyperbolic it has to be larger in size than ε₂ in both, and no such range is 0.05 eV wide. Within that stretch it comes nearest at 3.49 eV, where ε is −5.2 + 29i across c and 4.5 + 25i along c.", "The remaining notes are on the crystal's structure and ground state.", "The crystal lies 77 meV per atom above another structure of this formula, a measured one (COD 1523383) in space group Fm-3m."]}, "run_times": {"this_property": ["r²SCAN single point with independent-particle optics (4 atoms, 980 k-points, 490-point k-mesh for the optics, 59 bands, k·p interpolation between the k-points): 34 s on 4 vCPUs (Intel Xeon)."]}}